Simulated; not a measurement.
{"formula": "RbTaOBr2Cl2", "space_group": "C2", "property": "band gap", "method": {"name": "HSE06, without phonons or spin–orbit coupling, but for the values that name the coupling", "program": "dft", "known_error": "In our tests on 25 oxides of early transition metals to which it gave 2 to 4 eV, HSE06 missed the measured gap, mostly an edge of absorption, by 0.4 eV on average, and was usually too wide."}, "notes": ["The change that spin–orbit coupling makes to the gap is from HSE06 made self-consistent with it."], "structure": {"cell": {"a": 12.955, "b": 3.917, "c": 7.636, "beta": 104.92}, "sites": [["Rb", "2a", 0, 0, 0], ["Ta", "2b", 0, 0.4613, 0.5], ["O", "2b", 0, 0.9956, 0.5], ["Br", "4c", 0.1468, 0.5036, 0.3358], ["Cl", "4c", 0.1325, 0.5025, 0.7836]], "relaxed_in": "r²SCAN+rVV10", "starting_structure": "a calculated one from the Open Quantum Materials Database"}, "values": {"band_gap_eV": 3.38, "gap_type": "direct", "valence_top_at": "Γ", "conduction_bottom_at": "Γ", "least_direct_gap_eV": 3.38, "band_gap_with_spin_orbit_eV": 3.23, "least_direct_gap_with_spin_orbit_eV": 3.23}, "ground_state": {"method": "r²SCAN+rVV10", "program": "dft", "energy_above_hull_meV_per_atom": 23, "band_gap_eV": 2.61, "band_gap_with_spin_orbit_eV": 2.47, "magnetic_order": "none"}, "run_times": {"this_property": ["HSE06 single point with band energies, 2 runs (7 atoms): 8 s (25 k-points, bands at 2 k-points) and 24 s (60 k-points, bands at 4 k-points) on 16 vCPUs (Intel Xeon).", "HSE06+SOC single point with band energies (7 atoms, 25 k-points, bands at 2 k-points): 87 s on 16 vCPUs (Intel Xeon).", "Together these used 32 vCPU-minutes."]}}